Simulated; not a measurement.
{"material": "amorphous Hf₅₇Si₂₄Mg₁₉ oxide", "nominal_atomic_percent": {"Hf": 20.28, "Mg": 6.76, "O": 64.41, "Si": 8.54}, "how_its_cells_were_made": "The learned potential PET-MAD-S 1.6 cooled 6 melts of about 99 atoms (starting temperature 4100 to 4400 K) at 90 to 96 K/ps, with its pressure corrected to DFT's, to 45% of their starting temperature, and then to 300 K in a few ps. VASP, in r²SCAN+rVV10 without spin, then relaxed each glass's atoms and volume at 0 K. Springs kept the hot anions from pairing. So fast a quench leaves more disorder than a real glass has, and the composition may really crystallise or unmix.", "cell": "Number 2 of 6. One cell's values scatter about the glass's.", "atoms_in_the_cell": {"Hf": 20, "Mg": 6, "O": 64, "Si": 9}, "structure": {"method": "A learned potential's quench, last relaxed in r²SCAN+rVV10 by our DFT code.", "cubic_cell_side_angstrom": 10.664, "positions_angstrom": {"Hf": [[5.27, 0.46, 2.29], [4.08, 7.73, 5.04], [7.17, 7.5, 1.11], [10.51, 5.83, 7.94], [4.34, 4.85, 6.49], [8.8, 4.72, 0.1], [8.81, 5.75, 3.61], [9.81, 10.1, 1.25], [3.98, 2.71, 9.54], [0.44, 7.2, 0.21], [2.21, 1.05, 1.53], [7.07, 2.29, 4.22], [10.38, 2.76, 2.94], [2.08, 0.64, 4.93], [5.81, 10.09, 9.2], [3.99, 8.3, 1.26], [3.74, 3.13, 3.62], [7.37, 8.97, 3.93], [3.2, 7.47, 8.86], [8.58, 8.17, 8.69]], "Mg": [[9.4, 2.05, 9.22], [9.94, 3.69, 5.84], [1.34, 5.54, 4.89], [10.17, 8.57, 5.59], [1.61, 10.64, 9.44], [4.96, 1.82, 6.73]], "O": [[3.9, 3.32, 7.63], [3.51, 6.76, 6.78], [7.53, 6.81, 7.69], [7.75, 2.94, 10.23], [0.6, 5.29, 0.8], [6.77, 1.25, 6.11], [0.99, 2.74, 1.16], [5.15, 3.95, 10.55], [3.0, 9.35, 5.6], [2.86, 1.22, 10.26], [8.31, 8.99, 2.03], [4.72, 4.65, 2.7], [2.36, 9.3, 8.21], [6.74, 6.72, 3.05], [5.22, 3.06, 5.01], [7.05, 5.73, 10.43], [7.1, 8.58, 10.06], [8.74, 0.81, 0.19], [4.4, 8.89, 10.01], [10.4, 3.74, 9.72], [1.04, 7.52, 4.64], [2.44, 7.59, 0.2], [7.15, 4.39, 3.68], [0.68, 4.87, 6.54], [9.11, 1.27, 7.11], [10.04, 7.68, 7.33], [5.25, 1.25, 8.64], [10.09, 0.83, 2.62], [6.9, 2.1, 2.1], [0.5, 10.27, 6.16], [6.27, 4.59, 7.0], [9.47, 6.44, 9.69], [1.38, 6.58, 8.97], [10.54, 4.68, 3.91], [5.73, 8.62, 4.95], [4.03, 2.11, 1.8], [1.52, 9.98, 3.5], [6.15, 0.62, 0.32], [1.78, 2.17, 3.46], [5.78, 8.98, 2.09], [8.96, 2.55, 4.51], [3.96, 0.99, 4.08], [9.95, 8.82, 10.18], [0.4, 1.1, 8.5], [5.18, 5.98, 4.88], [8.84, 6.34, 1.55], [5.14, 6.64, 0.88], [2.42, 3.95, 9.93], [9.12, 3.72, 1.8], [8.54, 5.31, 5.65], [8.44, 9.84, 5.52], [8.82, 4.47, 7.93], [0.69, 2.06, 5.9], [2.97, 4.49, 4.93], [6.74, 0.28, 3.69], [4.83, 9.4, 7.52], [3.15, 0.82, 6.78], [8.91, 7.62, 4.28], [0.5, 8.14, 2.05], [4.62, 6.06, 9.06], [3.56, 10.19, 1.72], [1.01, 10.43, 0.58], [3.07, 7.8, 3.15], [7.6, 10.02, 7.98]], "Si": [[5.42, 5.5, 10.35], [1.48, 8.37, 3.33], [1.05, 3.92, 0.04], [3.36, 9.92, 7.09], [5.87, 5.4, 3.52], [7.69, 5.32, 7.06], [0.08, 0.96, 6.93], [7.39, 1.72, 0.58], [7.91, 0.24, 6.62]]}}, "density": {"method": "The volume that VASP's r²SCAN+rVV10 gave after the learned potential's quench.", "known_error": "It was 4% from the measured density (root mean square) in 45 oxide glasses and dense films.", "g_per_cm3": 6.83}, "thermal_conductivity": {"method": "Calculated by the harmonic theory of Allen and Feldman, in r²SCAN+rVV10 without spin, by our plane-wave PAW DFT code. That relaxed the cell's atoms again at its volume, to 0.003 eV/Å, and found its force constants by perturbation theory, at 500 eV and Γ. They were interpolated to 4×4×4 wavevectors, with the long-ranged forces of the Born charges. A mode's diffusivity sums its couplings to the others by the heat flux, and we gave that sum's delta function a Gaussian's standard deviation of 1.2 meV, which is four spacings of the lower half of the modes. The modes have Bose–Einstein statistics, and the structure is frozen at every temperature. Anharmonicity, the long free paths of sound waves, any electrons' heat and a film's interfaces are left out.", "known_error": "It usually reads low, and it failed its check on films. For about 55 bulk oxide glasses at room temperature, it gave a median 0.8 of the measured value, and 0.65 to 1.1 for eight in ten. About a quarter of those were measured as diffusivities, which we multiplied by our own heat capacities. For 19 oxide and nitride films the median was 0.8 too, but that range was 0.5 to 1.6, and it predicted the changes between one laboratory's films no better than assuming none. In–Zn and In–Ga–Zn oxides read 0.45 to 0.75, and no oxide of Hf or Zr could be checked. Other temperatures are nearly unchecked, and the cold values can be much lower still, as Si₃N₄'s was at 100 K.", "cautions": ["Some of these results are doubtful; see the notes after them."], "at_300_k_w_per_m_k": 0.75, "along_x_y_and_z_at_300_k_w_per_m_k": [0.737, 0.731, 0.782], "by_temperature_w_per_m_k": {"100 K": 0.373, "150 K": 0.514, "200 K": 0.619, "250 K": 0.695, "300 K": 0.75, "400 K": 0.821, "500 K": 0.863, "600 K": 0.888}, "notes_on_the_results": {"cautions": ["In this cell, some interpolated modes away from Γ are imaginary, and are left out."]}}, "dielectric_response": {"method": "Perturbation theory in r²SCAN+rVV10 by our DFT code, on a shifted 2×2×2 mesh, with the ions' part from the harmonic modes at Γ. One soft mode can dominate that part in a cell.", "known_error": "These weren't themselves checked against measurements. In 356 oxide cells both constants were a median 2% above those of a method in VASP, whose static constant erred by about 25% against measured oxides. That one was 1.6 to 1.8 times too high for five of nine films with much La or Zr, and only 0.4 to 0.6 of the four highest measured constants, those of Nb₂O₅, SrTa₂O₆, LaLuO₃ and a bismuth borate.", "electronic_dielectric_constant": 3.61, "static_dielectric_constant": 21.0, "mean_born_charges_e": {"Hf": 4.85, "Mg": 2.19, "O": -2.19, "Si": 3.35}}, "run_times": ["r²SCAN+rVV10 relaxation, perturbation theory with a field and Allen–Feldman sums in our DFT code (99 atoms): 617 s on 16 vCPUs (AMD EPYC)."]}